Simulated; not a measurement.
{"material": "amorphous SiO₂/largely crystalline HfO₂ with an oxide layer of 75% Sc and 25% Bi", "family": "dipole layers between amorphous silica and largely crystalline hafnia", "design": {"dopant": "Bi", "codopant": "Sc", "share": 75}, "added_cations_1e14_per_cm2": {"Bi": 1.81, "Sc": 5.44}, "method": "Learned potentials made this structure. NEP89 quenched the two films, and PET-MAD relaxed them, and then, with every mass set to 25 u, melted the middle of the stack at 5000 K, held it at 3200 K for 4.5 ps, cooled it to 1400 K in 9 ps and then to 100 K, and relaxed it. r²SCAN at 500 eV (PAW, Γ point, dipole correction) then relaxed it for up to 12 steps, towards 0.12 eV/Å. Atoms tagged 0 stayed where the potentials put them, and those tagged 2 moved as one body. The undoped stacks' and crystalline oxides' values were calculated beforehand in the DFT code, with the same PAW files. A threshold shift is the vacuum step of a blank, which is the same stack with a layer of HfO₂, less this stack's.", "check_against_measurements": "This method missed its check: for six elements, differences between mean shifts were 0.32 V off, where 0.25 was allowed and predicting no change gives 0.44. That supports a large change's direction, and not its size. The other quantities are unchecked. No measured shift was compared for Bi. Measured with Sc alone, in other stacks: −0.05 V for a whole film of its oxide, with fixed charge taken out (Adachi et al., ECS Transactions 11(4), 157, 2007).", "limits": "There is no silicon channel, gate metal or fixed charge, and the layer was put at the interface by hand. The potentials have no explicit long-range electrostatics. PET-MAD's energies favour large dipoles more than r²SCAN's do, so it probably exaggerates differences between layers. The slab's free faces can set its gap. The melt's height is fixed by an assumed volume for each oxide, which the added thickness mostly repeats.", "note": "This is one small glass. Its step scatters from glass to glass by 0.6 to 1.2 V, depending on the layer, so only the mean of many is a prediction. A state's shares are as the DFT code divides it among the atoms, and another division would give other shares.", "zero_of_the_shifts": "The blank only adds HfO₂ to HfO₂, which should shift nothing, yet its vacuum step lies 0.26 ± 0.05 V from that of the stack with no layer, for an unknown cause. So the zero of these shifts is unsure by about that much, and those from the blank were mostly more negative than the measured ones.", "threshold_shift_of_all_cells_V": {"mean": -0.292, "standard_error": 0.066, "cells": 126, "mean_from_the_stack_with_no_layer": -0.022}, "r2SCAN": {"vacuum_step_hafnia_less_silica_eV": -0.215, "slab_gap_eV": 3.774, "highest_filled_state_shares": {"O": 0.95, "Si": 0.0, "Hf": 0.05, "Sc": 0.0, "Bi": 0.0}, "lowest_empty_state_shares": {"O": 0.41, "Si": 0.01, "Hf": 0.04, "Sc": 0.09, "Bi": 0.45}, "threshold_shift_V": -0.239, "largest_force_left_eV_per_angstrom": 0.111, "dopants": {"Bi": {"effective_coordination_number": 3.3, "oxygen_bond_angstrom": 2.179, "share_of_its_oxygens_on_Si": 0.43, "share_of_its_oxygens_on_Hf": 0.43}, "Sc": {"effective_coordination_number": 4.76, "oxygen_bond_angstrom": 2.074, "share_of_its_oxygens_on_Si": 0.64, "share_of_its_oxygens_on_Hf": 0.32}}, "Si_O_Si_bridges": 40, "oxygens_on_one_Si": 16, "O_O_bonds": 0}, "structure_from_the_learned_potentials": {"cell_angstrom": [10.5, 10.5, 29.0], "elements": "O O Si Si Si O O O Si O O Si O O Si O Si O Si Si O O O O O Si O Si O O O O Si O Si Si O O Si O O O O Si O O O O O O Si O O Si O O O O O O Si O Si O Si Si O O O Si Si O O O O O O O Hf O O Hf O Hf O Hf Hf O Hf O Hf Hf O O Hf O O O Hf O O O O O O Hf O O Hf O O Hf O O Hf O Hf O Hf O Hf Hf Hf O Hf O Hf O O O Hf O O O O O O O O O Hf O O Hf Sc Sc O Sc Bi O O O Bi O Sc Sc O O Sc O O O O O", "tags": "11100011100110011011101000011110000000100010011110101111001111101011100022111121112122111221121122212221122111211111211112212211121212112211111211111111111111111111", "positions_angstrom": [[6.55, 0.96, 10.718], [10.321, 1.292, 9.232], [0.678, 6.074, 11.164], [5.177, 0.056, 6.828], [10.236, 8.836, 7.214], [8.065, 0.122, 8.527], [1.375, 4.37, 15.006], [1.621, 0.012, 10.543], [7.774, 2.103, 15.058], [1.141, 4.42, 7.607], [4.697, 5.555, 5.647], [1.244, 3.158, 11.742], [10.254, 9.973, 13.598], [2.021, 5.082, 5.243], [1.091, 3.98, 6.041], [0.569, 1.952, 12.611], [7.255, 10.106, 11.241], [6.965, 6.523, 6.791], [9.414, 10.469, 9.404], [4.858, 4.103, 9.356], [1.242, 6.218, 9.58], [5.476, 10.496, 8.391], [8.063, 6.921, 9.135], [4.266, 1.364, 6.429], [8.49, 2.088, 6.798], [3.159, 6.142, 5.773], [2.283, 10.496, 5.457], [5.234, 0.928, 9.73], [0.32, 4.484, 11.439], [1.777, 2.589, 10.301], [4.866, 2.477, 9.322], [9.384, 10.019, 6.418], [2.674, 8.983, 5.971], [4.204, 9.258, 6.548], [2.622, 1.268, 6.441], [8.585, 3.684, 6.454], [8.774, 4.814, 7.635], [2.877, 6.382, 7.36], [1.432, 1.222, 9.477], [6.706, 0.15, 6.222], [2.934, 7.616, 5.089], [1.292, 8.655, 6.803], [3.112, 8.485, 10.001], [8.154, 0.487, 6.949], [1.854, 2.555, 5.863], [8.922, 10.193, 10.927], [3.317, 4.792, 9.329], [6.182, 1.904, 14.592], [5.359, 6.88, 9.492], [9.471, 7.399, 7.021], [2.732, 4.048, 14.193], [7.084, 4.106, 5.864], [6.755, 8.917, 10.274], [10.466, 1.129, 13.895], [7.112, 6.588, 11.462], [6.476, 4.903, 13.303], [10.009, 3.853, 5.608], [5.543, 4.683, 8.011], [2.99, 9.138, 12.575], [10.038, 7.117, 11.499], [6.778, 7.33, 10.026], [2.494, 3.695, 12.621], [2.961, 9.69, 11.03], [2.164, 1.002, 8.001], [5.9, 5.633, 12.01], [2.068, 5.464, 8.424], [8.958, 1.744, 14.005], [4.114, 0.326, 10.731], [3.666, 2.793, 14.718], [8.352, 6.4, 7.653], [6.032, 5.204, 6.537], [10.206, 9.215, 8.794], [9.385, 3.32, 22.266], [1.879, 10.181, 21.647], [4.053, 0.876, 16.786], [0.208, 8.549, 19.869], [9.662, 10.262, 18.267], [1.991, 10.256, 18.222], [3.322, 8.581, 22.096], [10.358, 5.006, 19.962], [7.749, 4.547, 20.308], [6.18, 7.596, 16.886], [9.964, 8.665, 23.911], [5.99, 3.758, 21.151], [1.91, 1.586, 23.572], [3.091, 1.545, 21.909], [3.428, 8.812, 18.116], [5.053, 5.762, 21.063], [8.78, 5.179, 18.612], [4.139, 3.363, 22.062], [8.696, 1.402, 22.062], [0.524, 0.092, 19.904], [2.043, 6.435, 11.99], [6.82, 4.737, 22.807], [5.983, 10.467, 20.852], [4.874, 6.563, 18.252], [9.776, 7.015, 22.025], [7.222, 7.728, 23.837], [5.947, 6.601, 22.886], [1.671, 4.786, 17.801], [9.89, 10.156, 21.771], [1.515, 3.537, 21.773], [1.991, 8.633, 23.726], [6.754, 1.946, 21.456], [6.454, 6.118, 15.664], [0.636, 6.907, 23.486], [1.733, 6.797, 21.787], [1.764, 1.647, 20.337], [8.879, 8.483, 18.687], [2.651, 5.091, 20.009], [1.902, 5.012, 23.795], [4.95, 1.953, 18.328], [3.018, 8.116, 20.081], [4.931, 3.762, 16.903], [8.604, 1.582, 18.23], [5.148, 3.743, 19.347], [8.73, 5.225, 22.027], [1.358, 7.395, 14.984], [1.275, 3.436, 19.557], [8.064, 1.195, 16.339], [1.247, 6.841, 19.602], [3.033, 5.158, 22.087], [0.522, 3.369, 23.467], [2.16, 7.263, 17.777], [8.392, 8.524, 22.432], [9.906, 1.404, 23.754], [0.904, 5.851, 16.308], [4.423, 1.138, 20.086], [0.324, 2.203, 18.164], [7.389, 10.318, 22.43], [3.799, 4.805, 18.204], [9.926, 5.195, 23.807], [6.73, 1.095, 18.899], [5.406, 8.373, 21.649], [7.426, 6.852, 21.435], [2.945, 2.772, 18.342], [3.952, 6.748, 23.147], [4.318, 0.005, 22.334], [7.43, 6.772, 18.593], [10.103, 6.84, 18.199], [5.943, 7.31, 19.959], [9.426, 1.51, 20.196], [5.309, 9.051, 19.038], [0.698, 10.254, 23.36], [5.522, 4.14, 15.035], [9.103, 8.54, 12.504], [4.53, 8.574, 16.373], [8.134, 5.612, 14.728], [4.416, 0.778, 14.718], [9.476, 5.521, 16.217], [4.631, 6.644, 12.269], [8.348, 3.488, 17.881], [10.128, 8.792, 15.454], [8.966, 7.52, 14.23], [2.973, 7.277, 13.491], [1.827, 1.456, 17.087], [7.339, 9.581, 12.735], [3.722, 5.324, 14.453], [3.662, 6.748, 10.457], [7.637, 9.0, 20.201], [5.426, 4.557, 10.821], [7.66, 3.709, 15.223], [0.905, 1.134, 15.232], [7.913, 8.618, 16.873]]}, "structure_after_r2SCAN": {"cell_angstrom": [10.5, 10.5, 29.0], "elements": "O O Si Si Si O O O Si O O Si O O Si O Si O Si Si O O O O O Si O Si O O O O Si O Si Si O O Si O O O O Si O O O O O O Si O O Si O O O O O O Si O Si O Si Si O O O Si Si O O O O O O O Hf O O Hf O Hf O Hf Hf O Hf O Hf Hf O O Hf O O O Hf O O O O O O Hf O O Hf O O Hf O O Hf O Hf O Hf O Hf Hf Hf O Hf O Hf O O O Hf O O O O O O O O O Hf O O Hf Sc Sc O Sc Bi O O O Bi O Sc Sc O O Sc O O O O O", "tags": "11100011100110011011101000011110000000100010011110101111001111101011100022111121112122111221121122212221122111211111211112212211121212112211111211111111111111111111", "positions_angstrom": [[6.562, 1.008, 10.697], [10.326, 1.303, 9.216], [0.741, 6.103, 11.15], [5.177, 0.056, 6.828], [10.236, 8.836, 7.214], [8.065, 0.122, 8.527], [1.531, 4.315, 14.805], [1.637, 0.044, 10.537], [7.955, 2.058, 14.845], [1.141, 4.42, 7.607], [4.697, 5.555, 5.647], [1.378, 3.204, 11.649], [10.334, 9.961, 13.426], [2.021, 5.082, 5.243], [1.091, 3.98, 6.041], [0.785, 1.956, 12.5], [7.27, 10.16, 11.236], [6.965, 6.523, 6.791], [9.422, 10.481, 9.389], [4.853, 4.106, 9.346], [1.266, 6.251, 9.558], [5.476, 10.496, 8.391], [8.077, 6.971, 9.11], [4.266, 1.364, 6.429], [8.49, 2.088, 6.798], [3.159, 6.142, 5.773], [2.283, 10.496, 5.457], [5.242, 0.947, 9.721], [0.405, 4.509, 11.421], [1.824, 2.637, 10.182], [4.857, 2.484, 9.302], [9.384, 10.019, 6.418], [2.674, 8.983, 5.971], [4.204, 9.258, 6.548], [2.622, 1.268, 6.441], [8.585, 3.684, 6.454], [8.774, 4.814, 7.635], [2.877, 6.382, 7.36], [1.437, 1.237, 9.459], [6.706, 0.15, 6.222], [2.934, 7.616, 5.089], [1.292, 8.655, 6.803], [3.121, 8.534, 9.957], [8.154, 0.487, 6.949], [1.854, 2.555, 5.863], [8.929, 10.228, 10.911], [3.321, 4.8, 9.32], [6.37, 1.842, 14.386], [5.385, 6.943, 9.438], [9.471, 7.399, 7.021], [2.91, 4.045, 14.021], [7.084, 4.106, 5.864], [6.776, 8.973, 10.264], [10.619, 1.099, 13.722], [7.152, 6.653, 11.412], [6.604, 4.891, 13.165], [10.009, 3.853, 5.608], [5.543, 4.683, 8.011], [3.046, 9.159, 12.543], [10.069, 7.117, 11.444], [6.794, 7.394, 9.988], [2.68, 3.759, 12.429], [2.978, 9.718, 11.01], [2.164, 1.002, 8.001], [5.961, 5.666, 11.94], [2.068, 5.464, 8.424], [9.134, 1.771, 13.767], [4.134, 0.357, 10.736], [3.86, 2.774, 14.474], [8.352, 6.4, 7.653], [6.032, 5.204, 6.537], [10.206, 9.215, 8.794], [9.629, 3.239, 22.022], [2.123, 10.1, 21.403], [4.242, 0.826, 16.531], [0.437, 8.458, 19.639], [9.889, 10.168, 18.029], [2.215, 10.162, 17.996], [3.566, 8.5, 21.852], [10.571, 4.937, 19.736], [7.967, 4.479, 20.057], [6.379, 7.58, 16.675], [10.208, 8.584, 23.667], [6.233, 3.672, 20.909], [2.154, 1.505, 23.328], [3.335, 1.463, 21.665], [3.645, 8.719, 17.88], [5.29, 5.682, 20.831], [8.999, 5.105, 18.364], [4.383, 3.282, 21.818], [8.94, 1.321, 21.817], [0.766, 0.017, 19.664], [2.105, 6.488, 11.948], [7.064, 4.656, 22.562], [6.229, 10.387, 20.621], [5.102, 6.476, 18.013], [10.02, 6.934, 21.781], [7.466, 7.646, 23.593], [6.191, 6.52, 22.642], [1.852, 4.695, 17.584], [10.134, 10.075, 21.527], [1.758, 3.456, 21.528], [2.235, 8.551, 23.482], [6.994, 1.861, 21.21], [6.638, 6.053, 15.522], [0.88, 6.826, 23.242], [1.977, 6.715, 21.543], [1.99, 1.564, 20.106], [9.118, 8.396, 18.492], [2.884, 5.019, 19.768], [2.146, 4.931, 23.551], [5.155, 1.883, 18.097], [3.27, 8.038, 19.839], [5.148, 3.664, 16.706], [8.835, 1.495, 17.986], [5.336, 3.66, 19.133], [8.974, 5.143, 21.783], [1.479, 7.374, 14.853], [1.489, 3.35, 19.326], [8.304, 1.111, 16.085], [1.484, 6.755, 19.377], [3.277, 5.076, 21.843], [0.766, 3.288, 23.222], [2.408, 7.152, 17.552], [8.636, 8.443, 22.188], [10.15, 1.323, 23.51], [1.065, 5.8, 16.134], [4.647, 1.036, 19.842], [0.56, 2.085, 17.953], [7.633, 10.236, 22.186], [4.0, 4.738, 17.977], [10.17, 5.114, 23.563], [6.949, 1.043, 18.627], [5.65, 8.291, 21.405], [7.669, 6.782, 21.189], [3.149, 2.7, 18.117], [4.196, 6.667, 22.903], [4.562, -0.076, 22.09], [7.67, 6.717, 18.359], [10.357, 6.754, 17.944], [6.168, 7.211, 19.722], [9.645, 1.416, 19.95], [5.57, 8.929, 18.724], [0.942, 10.173, 23.116], [5.708, 4.081, 14.861], [9.112, 8.537, 12.43], [4.703, 8.49, 16.1], [8.298, 5.571, 14.562], [4.595, 0.741, 14.456], [9.642, 5.44, 16.026], [4.697, 6.672, 12.202], [8.621, 3.4, 17.651], [10.246, 8.818, 15.333], [9.08, 7.516, 14.122], [3.081, 7.297, 13.472], [2.056, 1.376, 16.863], [7.337, 9.633, 12.727], [3.868, 5.325, 14.357], [3.685, 6.796, 10.414], [7.865, 8.945, 19.96], [5.474, 4.593, 10.762], [7.817, 3.657, 15.048], [1.063, 1.061, 15.05], [8.163, 8.559, 16.656]]}, "run_times": ["melt and quench of 2 cells with the learned potential PET-MAD, 64 runs (164 atoms): 3,296 to 5,388 s each on 4 vCPUs (AMD EPYC).", "r²SCAN relaxation, 126 runs (164 atoms): 92 to 1,962 s each on 16 vCPUs (AMD EPYC, Intel Xeon).", "HSE06 single point, 4 runs (164 atoms): 405 to 858 s each on 16 vCPUs (AMD EPYC, Intel Xeon)."]}